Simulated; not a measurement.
{"formula": "VCr2Ga", "space_group": "Ama2", "property": "orbital make-up of the electronic states", "method": {"name": "r²SCAN, with Löwdin's projections of the states", "program": "our DFT code", "known_error": "In our tests on 61 crystals, our DFT code and VASP agreed within 0.05 eV on a centre and 1 point on a share nine times in ten, but another choice of orbitals often changes a share by 10 to 60% of itself, and typically moves a centre by 0.1 eV, or by 0.3 for an early metal's d and 0.7 for a metal's p."}, "notes": ["Our DFT code projects the states on free atoms' orbitals, made orthogonal by Löwdin's method, and our own script averages over energy, so counts and shares are approximate.", "A shell's centre is the mean energy of the middle 80% of its filled states, over all its element's atoms, and its marks are the means around their 10% and 90% points. Its count includes its share of the bonds, so a formally empty shell has one too.", "Energies are from the Fermi level, and states are counted down to −17 eV. A shell may have gaps between its marks, so its centre is a mean and needn't be a level. Weight in a distant band can pull a mark far out, and the centre too.", "Densities of states are of both spins, and are converged to about 5%, except beside narrow peaks and in dips. Those at the Fermi level are averaged over about 0.1 eV, so beside a steep edge they take in its tail.", "The rest of the states lies in shells that aren't named, such as most elements' outer s, or in no orbital, as between the atoms. Most metals' empty p shells aren't projected on, so their neighbours' counts and shares take in part of that weight.", "The remaining notes are on the crystal's structure and ground state.", "r²SCAN puts the magnetic metals Cr, Fe and Co too low in energy beside many of their compounds, so one that has been made can seem unstable, most of all where that element is among its competing phases.", "r²SCAN can give a metal moments that are too large, or that the real one lacks, and can choose the wrong order.", "r²SCAN's large moments on Cr made several metals' volumes over 5% too large in our tests."], "caution": "The crystal's structure or ground state is in some doubt; see the notes after the results.", "structure": {"cell": {"a": 4.832, "b": 6.831, "c": 6.81}, "sites": [["V", "4b", 0.25, 0.1248, 0], ["Cr", "4a", 0, 0, 0.3772], ["Cr", "4b", 0.25, 0.3699, 0.2592], ["Ga", "4b", 0.25, 0.2459, 0.6293]], "relaxed_in": "r²SCAN", "starting_structure": "a calculated one from the Open Quantum Materials Database"}, "values": {"filled_shells": {"V 3d": {"electrons_per_atom": 3.9, "centre_eV": -1.8, "lower_mark_eV": -3.7, "upper_mark_eV": -0.5}, "Cr 3d": {"electrons_per_atom": 5.1, "centre_eV": -2.21, "lower_mark_eV": -3.9, "upper_mark_eV": -0.8}, "Ga 4s": {"electrons_per_atom": 1.2, "centre_eV": -7.46, "lower_mark_eV": -8.7, "upper_mark_eV": -3.6}, "Ga 4p": {"electrons_per_atom": 2.7, "centre_eV": -3.17, "lower_mark_eV": -5.2, "upper_mark_eV": -1.0}}, "states_at_the_fermi_level_per_eV_per_atom": 0.52, "mean_states_per_eV_per_atom_in_ranges_from_the_fermi_level": {"−1.5 to 0 eV": 0.8, "−0.3 to 0 eV": 0.53, "0 to 0.3 eV": 0.37, "0 to 1.5 eV": 0.73}, "shares_at_the_fermi_level_percent": {"Cr 3d": 44, "V 3d": 36, "Ga 4p": 10, "Ga 4s": 2, "the rest": 9}, "states_at_the_fermi_level_per_eV_per_atom_of_its_element": {"V 3d": 0.74, "Cr 3d": 0.45, "Ga 4s": 0.032, "Ga 4p": 0.21}}, "ground_state": {"method": "r²SCAN", "program": "our DFT code", "energy_above_hull_meV_per_atom": 59, "magnetic_order": "ferrimagnetic", "kind_of_order_is_decided_in_this_method": false}, "notes_on_the_results": {"notes": ["Within 1.5 eV of the Fermi level the density of states, per eV and atom and averaged over about 0.1 eV, is highest (1.13) at the lower end of that range. Within 1.5 eV of the Fermi level it is lowest (0.32) at +0.20 eV.", "The remaining notes are on the crystal's structure and ground state.", "Another structure of this formula, one built by analogy with a form of Mn₂VGa, in space group Fm-3m, lies 43 meV per atom below the crystal.", "The magnetic order is undecided, since the lowest states are too close to rank with confidence.", "In its magnetic order, a distortion strains the crystal by up to 0.6% and shifts atoms by up to 0.06 Å, which is averaged out in the structure that is given."]}, "run_times": {"this_property": ["Our DFT code, r²SCAN single point with density of states (8 atoms, 8×8×8 k-mesh, 14×14×14 k-mesh for the density of states, spin-polarised): 2.4 min on 16 vCPUs (AMD EPYC)."]}}